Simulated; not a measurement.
{"title": "The residual resistivity of Cu2Al3 (D513) with a long-range order of 0.75", "composition, at.%": {"Al": 60.0, "Cu": 40.0}, "the perfect crystal": "Cu2Al3 (D513), P-3m1 (164)", "series": ["The residual resistivity of Cu2Al3 (D513) as it loses its order", "The residual resistivity of aluminides with a long-range order of about 0.75"], "method": "The Kubo–Greenwood formula, summed by our own script on the levels and velocities of plane-wave PAW DFT in VASP 6.6.1, in r²SCAN, PBEsol and LDA, all on structures that PBEsol relaxed at 400 eV on 2×2×2 k-points. Each method has one self-consistent run on each cell, on 8 other inequivalent k-points, at 400 eV, with a Gaussian smearing of 0.1 eV and the PBE PAW datasets Al and Cu. The runs have no spin, and no moments were tried. A periodic cell conducts perfectly by itself, so each one's conductivity, as a mean over directions, was summed with an added scattering rate η of 0.1 to 0.5 eV (a Lorentzian's half width), and fitted to 1/(ρ + aη) + cη. The result is the cells' mean ρ, and the extrapolation is our own. The atoms are at rest, so it leaves out phonons, as well as grain boundaries, surfaces, spin–orbit coupling and localisation beyond the cell.", "structures found by": "Three supercells of different shapes each had 120 Al and 80 Cu sites. In each, 12 random atoms of each element swapped places. The long-range order is 1 less the shares of each element's sites that hold the other, so that 0 is random. Each cell was shaken and relaxed on the learned potential PET-MAD, and PBEsol then relaxed its atoms and its cell. The disorder is frozen in, and wasn't annealed. We didn't calculate whether the crystal would hold so much, or would hold it in this form, so a real film may instead have other defects, clusters or a second phase.", "our tests": "We compared about 680 of our results with about 3 defects for each 100 sites, in PBEsol, with the dilute limit by another method and program, which they needn't match exactly. In hosts with ample carriers, about 530 defects with no spin gave a median of 0.99 times that limit, with four fifths between 0.78 and 1.22 times, and all between 0.3 and 2.5. Another 70 weak scatterers, whose limit is under 5 µΩ·cm, gave 0.8 to 2.3 times, and 34 that were run with spin 0.2 to 1.9. In semimetals and other hosts with few carriers, 46 gave 0.1 to 3.3 times. That leaves out the cases that we call unresolved and ten whose guests lay in another place, and no larger amount was compared. The functionals share these errors, so their spread is no bound on them.", "lab check": "This method narrowly passed its lab check on crystals. r²SCAN (or PBEsol, for three with moments) was off by a factor of 1.32 on average, where our limit for passing is 1.35, against the measured residual resistivities of 21 crystals with 2 to 26% of vacancies or solutes. It gave 0.6 to 1.3 times the measured value, but 3.5 times for one nitride whose perfect crystal is unstable. It put in the right order all ten pairs that differ only in amount, and whose measured values differ by over 20%. None had interstitials or exchanged atoms, and none was of NiAl, TiN, Ru, Mo, Rh or Ir.", "doubts": ["Some of these results are doubtful; see the notes after them."], "results": {"r²SCAN": {"the residual resistivity, in µΩ·cm": 40.2, "the same from each cell alone, µΩ·cm": [36.9, 46.3, 37.5], "the same from η of 0.2 to 0.6 eV, µΩ·cm": 43.5, "the same for the perfect crystal, which should give zero, µΩ·cm": 0.6, "states at the Fermi level, per eV and atom": 0.26, "the perfect crystal's states there": 0.16, "energy over the perfect crystal, eV per atom": 0.077}, "PBEsol": {"the residual resistivity, in µΩ·cm": 36.1, "the same from each cell alone, µΩ·cm": [33.8, 41.3, 33.1], "the same from η of 0.2 to 0.6 eV, µΩ·cm": 39.0, "the same for the perfect crystal, which should give zero, µΩ·cm": 0.8, "states at the Fermi level, per eV and atom": 0.3, "the perfect crystal's states there": 0.21, "energy over the perfect crystal, eV per atom": 0.069}, "LDA": {"the residual resistivity, in µΩ·cm": 35.4, "the same from each cell alone, µΩ·cm": [33.0, 40.5, 32.5], "the same from η of 0.2 to 0.6 eV, µΩ·cm": 38.3, "the same for the perfect crystal, which should give zero, µΩ·cm": 0.8, "states at the Fermi level, per eV and atom": 0.3, "the perfect crystal's states there": 0.22, "energy over the perfect crystal, eV per atom": 0.074}}, "the methods' range, as % of their mean": 13, "each element's rough share of the states at the Fermi level within the atoms' spheres, in r²SCAN, %": {"Al": 38, "Cu": 62}, "the relaxed cells, in PBEsol": {"density, g/cm³": 4.68, "the perfect crystal's density, g/cm³": 4.76, "swelling over the perfect crystal with as many sites, % by volume (unsure by 0.5 points or more)": 1.5, "the largest principal strain of any cell against the perfect crystal, at equal volumes, % (unsure by up to 2 points)": 5.2, "rms move of the atoms from their sites, Å": 0.31, "shortest and typical distance from an atom of the first element to the nearest of the second, Å": {"Cu–Cu": [2.44, 2.57], "Cu–Al": [2.37, 2.45], "Al–Al": [2.5, 2.69]}}, "the first cell": {"vectors, Å": [[-6.211, 10.781, 5.027], [12.29, 7.07, 0.088], [-2.153, 3.532, -15.052]], "atoms, Å": [["Al", -6.21, 10.85, 2.54], ["Al", -2.33, 6.12, -13.09], ["Al", -0.16, 4.82, -11.94], ["Al", -1.56, 3.97, -14.49], ["Al", -2.13, 3.6, -10.0], ["Al", -2.18, 5.95, -8.25], ["Al", -0.14, 4.82, -6.85], ["Al", 10.11, 10.64, -4.94], ["Al", -2.21, 5.98, -3.31], ["Al", -0.12, 4.84, -1.8], ["Al", -2.16, 6.03, -0.77], ["Al", 10.22, 10.55, 0.19], ["Al", -2.06, 5.98, 1.88], ["Al", -2.14, 8.47, -11.67], ["Al", -4.21, 7.15, -9.97], ["Al", -4.13, 9.56, -8.26], ["Al", -2.18, 8.31, -6.74], ["Al", 8.04, 14.2, -4.9], ["Al", -4.29, 9.66, -3.19], ["Al", -2.05, 8.62, -1.86], ["Al", 8.01, 14.28, 0.13], ["Al", -3.93, 9.64, 1.69], ["Al", -2.06, 8.36, 3.3], ["Al", -6.2, 10.77, -10.01], ["Al", -6.09, 13.14, -8.15], ["Al", -4.16, 11.87, -6.73], ["Al", -6.26, 10.76, -5.01], ["Al", -6.16, 13.13, -3.28], ["Al", 0.04, 2.39, -5.77], ["Al", -6.12, 10.65, -0.3], ["Al", -0.11, 2.6, -3.13], ["Al", -4.05, 12.17, 3.39], ["Al", 2.11, 3.63, -4.85], ["Al", 2.03, 5.96, -3.26], ["Al", 4.25, 4.69, -1.68], ["Al", 2.03, 5.71, -0.67], ["Al", 2.09, 3.15, 0.57], ["Al", -0.03, 9.54, -13.09], ["Al", 1.89, 8.35, -11.53], ["Al", 0.04, 7.22, -9.84], ["Al", -0.24, 9.52, -8.19], ["Al", 2.01, 8.42, -7.03], ["Al", 3.78, 7.33, -9.51], ["Al", -0.11, 7.2, -4.84], ["Al", 1.83, 8.32, -1.81], ["Al", 0.01, 7.17, 0.26], ["Al", -0.11, 9.61, 1.79], ["Al", -0.28, 11.95, -11.68], ["Al", -2.04, 12.89, -8.18], ["Al", -0.07, 11.81, -6.69], ["Al", -2.09, 10.68, -4.77], ["Al", -2.32, 13.16, -3.16], ["Al", -0.35, 11.69, -1.79], ["Al", -2.07, 13.06, 1.78], ["Al", -0.01, 11.93, 3.23], ["Al", -4.42, 14.34, -10.03], ["Al", 2.07, 5.71, -13.15], ["Al", -2.03, 15.3, -9.21], ["Al", -4.14, 14.35, -5.19], ["Al", 1.93, 5.87, -8.22], ["Al", 4.0, 4.72, -6.72], ["Al", 4.03, 7.14, -14.92], ["Al", 3.92, 9.49, -13.17], ["Al", 6.08, 8.38, -11.65], ["Al", 5.89, 8.37, -6.82], ["Al", 3.94, 7.07, -5.11], ["Al", 3.95, 9.65, -3.08], ["Al", 6.15, 8.36, -1.63], ["Al", 6.09, 8.34, -4.18], ["Al", 4.12, 7.08, 0.06], ["Al", 4.09, 9.36, 1.92], ["Al", 4.15, 11.85, -11.75], ["Al", 2.01, 10.29, -9.49], ["Al", 1.84, 13.16, -8.21], ["Al", 3.86, 11.77, -6.79], ["Al", 1.82, 10.69, -4.8], ["Al", 1.93, 13.08, -3.22], ["Al", 2.0, 13.14, -0.68], ["Al", 1.94, 10.59, -0.16], ["Al", 2.03, 13.19, 1.98], ["Al", 1.77, 15.18, -11.65], ["Al", 4.03, 11.89, 0.75], ["Al", -0.09, 16.68, -8.07], ["Al", 1.89, 15.49, -6.65], ["Al", -0.2, 14.38, -5.07], ["Al", -0.14, 16.67, -3.16], ["Al", 1.91, 15.58, -1.71], ["Al", -0.18, 14.37, 0.03], ["Al", 6.2, 5.88, -3.14], ["Al", 2.05, 15.54, 3.41], ["Al", 8.25, 7.06, -4.94], ["Al", 8.4, 9.39, -3.09], ["Al", 8.25, 7.24, 0.33], ["Al", 7.96, 11.89, -11.71], ["Al", 5.98, 10.62, -9.75], ["Al", 5.97, 13.06, -8.15], ["Al", 8.05, 11.88, -6.7], ["Al", 5.98, 10.78, -5.1], ["Al", 5.87, 12.95, -3.15], ["Al", 7.97, 11.83, -1.73], ["Al", 6.23, 10.61, 0.23], ["Al", 6.19, 13.03, 1.78], ["Al", 6.07, 15.17, -11.8], ["Al", 3.93, 16.52, -10.74], ["Al", 3.91, 14.13, -9.88], ["Al", 3.99, 16.68, -8.09], ["Al", 6.06, 15.47, -6.7], ["Al", 3.94, 14.29, -4.99], ["Al", 4.01, 16.65, -3.17], ["Al", 6.01, 15.31, -1.69], ["Al", 3.95, 16.51, 1.75], ["Al", 6.21, 15.31, 3.19], ["Al", 4.26, 16.9, 4.33], ["Al", 1.82, 17.89, -9.89], ["Al", 8.08, 9.47, -13.05], ["Al", 3.98, 19.1, -6.59], ["Al", 4.0, 19.18, -9.17], ["Al", 1.9, 17.86, -4.91], ["Al", 8.1, 9.46, -8.13], ["Al", 10.11, 8.27, -6.69], ["Cu", -2.1, 6.01, -10.71], ["Cu", -2.15, 5.95, -5.81], ["Cu", -0.06, 4.75, -9.34], ["Cu", -0.09, 4.8, -4.31], ["Cu", -4.26, 9.51, -10.76], ["Cu", 0.09, 4.77, 0.85], ["Cu", -4.19, 9.54, -5.75], ["Cu", -2.15, 8.3, -9.21], ["Cu", -4.1, 9.48, -0.79], ["Cu", -2.24, 8.31, -4.25], ["Cu", -4.28, 9.64, 4.14], ["Cu", -2.09, 8.3, 0.72], ["Cu", -6.25, 13.18, -5.74], ["Cu", -4.16, 11.97, -9.2], ["Cu", -4.23, 11.91, -1.73], ["Cu", -4.2, 11.95, -4.27], ["Cu", 0.07, 2.52, -0.68], ["Cu", -4.27, 12.03, 0.86], ["Cu", 4.12, 4.79, -4.1], ["Cu", -0.1, 9.58, -10.67], ["Cu", 1.87, 8.2, -14.12], ["Cu", -0.09, 9.47, -5.76], ["Cu", -0.07, 9.53, -3.25], ["Cu", -0.1, 9.46, -0.69], ["Cu", 2.01, 8.31, -4.3], ["Cu", -2.28, 13.18, -10.73], ["Cu", 2.08, 8.31, 0.84], ["Cu", -2.18, 10.72, -9.99], ["Cu", -2.14, 12.98, -5.7], ["Cu", -0.02, 11.79, -9.2], ["Cu", -2.17, 13.13, -0.72], ["Cu", -0.15, 12.06, -4.18], ["Cu", -2.14, 10.78, 0.12], ["Cu", -1.99, 13.17, 4.33], ["Cu", 0.04, 11.97, 0.74], ["Cu", -2.14, 15.32, -6.75], ["Cu", 2.01, 5.96, -10.72], ["Cu", 1.87, 5.97, -5.81], ["Cu", -2.21, 15.59, -4.19], ["Cu", 4.01, 9.49, -10.72], ["Cu", 6.03, 8.35, -14.1], ["Cu", 3.98, 7.08, -12.2], ["Cu", 4.04, 9.52, -8.16], ["Cu", 3.93, 9.5, -5.62], ["Cu", 6.08, 8.23, -9.19], ["Cu", 4.07, 9.47, -0.63], ["Cu", 1.96, 12.75, -10.69], ["Cu", 6.11, 8.27, 0.86], ["Cu", 1.89, 13.08, -5.73], ["Cu", 3.92, 11.84, -9.21], ["Cu", 3.86, 11.86, -1.77], ["Cu", 3.91, 11.89, -4.29], ["Cu", -0.18, 16.59, -10.61], ["Cu", -0.02, 14.14, -10.03], ["Cu", -0.29, 16.8, -5.64], ["Cu", 1.94, 15.54, -9.13], ["Cu", 6.07, 6.02, -5.72], ["Cu", 1.91, 15.47, -4.14], ["Cu", 6.27, 5.99, -0.67], ["Cu", 1.91, 15.44, 0.85], ["Cu", 10.27, 8.48, -1.64], ["Cu", 8.18, 9.51, -0.68], ["Cu", 10.42, 8.2, -4.16], ["Cu", 6.07, 12.98, -13.2], ["Cu", 6.04, 13.0, -10.62], ["Cu", 8.31, 11.71, -14.18], ["Cu", 5.97, 13.12, -5.73], ["Cu", 8.06, 11.83, -9.15], ["Cu", 5.96, 12.97, -0.7], ["Cu", 8.05, 11.79, -4.15], ["Cu", 8.28, 11.9, 0.79], ["Cu", 3.96, 16.68, -5.68], ["Cu", 5.98, 15.45, -9.2], ["Cu", 4.01, 16.64, -0.75], ["Cu", 6.02, 15.42, -4.14], ["Cu", 4.01, 14.3, 0.17], ["Cu", 6.06, 15.49, 0.81], ["Cu", 8.1, 9.53, -10.62], ["Cu", 8.0, 9.47, -5.66], ["Cu", 3.97, 19.06, -4.09]]}, "notes_on_the_results": {"doubts": ["A cell changed its shape by 5%, which a film's surroundings might not allow."]}, "run_times": ["relaxations with the learned potential PET-MAD, and not DFT, 4 runs (200 atoms): 24 to 93 s each on 4 vCPUs (Intel Xeon).", "PBEsol relaxation, in VASP, 7 runs (200 atoms): 349 to 4,870 s each on 32 vCPUs (AMD EPYC, Intel Xeon).", "r²SCAN single point with optical matrix elements, in VASP, 6 runs (200 atoms): 1,611 to 3,001 s each on 32 vCPUs (AMD EPYC).", "PBEsol single point with optical matrix elements, in VASP, 6 runs (200 atoms): 1,115 to 2,156 s each on 32 vCPUs (AMD EPYC, Intel Xeon).", "LDA single point with optical matrix elements, in VASP, 6 runs (200 atoms): 1,270 to 2,447 s each on 32 vCPUs (AMD EPYC, Intel Xeon)."]}